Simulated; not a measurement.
{"series": "cyclo[C(CH)CCHCHCH]* → CHCCHCHCHC*, on the clean faces of conductors", "what_changes": "the face", "about": "These values are gathered from the members' own records, and the series may have further members that aren't given here. A pair of members is compared in the methods that have both. The methods disagree on it if two put it in opposite orders, each by more than any stated margin, and it's otherwise too close to tell if one is within that margin. Signs are counted likewise. A percentage is null where the mean size is within the margin. Agreement between methods doesn't show that they're right.", "quantities": [{"quantity": "the reaction's energy, in eV", "methods_and_checks": ["Plane-wave PAW DFT. rev-vdW-DF2 made the structures and vibrations, from starts that learned potentials proposed, and r²SCAN+rVV10, optB88-vdW and RPBE are single points on those structures. optB88-vdW is close kin to rev-vdW-DF2, so their agreement shows little, and RPBE has no dispersion, so it binds large fragments too weakly. A star marks what is adsorbed. Each fragment is alone in its cell on a clean face, where a film that grows is crowded and rough. Energies are electronic, with no zero-point energy unless they say so. Against 9 binding energies of H, O and small molecules on Ru, Rh and Ir, derived from measurements, the mean absolute error was 0.33 eV (29% of the mean size) in rev-vdW-DF2, 0.49 (43%) in r²SCAN+rVV10, 0.33 (29%) in optB88-vdW and 0.29 (25%) in RPBE. In rev-vdW-DF2, all of them were too strong. RPBE's error is mostly that of NH₃ and two alkanes, which it binds too weakly or not at all. In rev-vdW-DF2, 7 differences between them of over 0.2 eV (0.61 on average) were 25% off, and 100% had the right sign. So rev-vdW-DF2 missed our pass mark (0.2 eV and 25%, with differences under 50% off and 85% right in sign). Trends between faces are barely tested. No measured case had a halogen, a precursor or a large ligand, or was on Mo or a compound."], "members": [{"member": "IrSi(011)", "rev-vdW-DF2": 0.92, "r²SCAN+rVV10": 0.87, "optB88-vdW": 0.89, "RPBE": 0.94}, {"member": "Pt(111)", "rev-vdW-DF2": -0.51, "r²SCAN+rVV10": -0.51, "optB88-vdW": -0.55, "RPBE": -0.69}], "agreement": {"margin": 0.05, "all methods but RPBE": {"on_each_member's_sign": {"agree": 2, "disagree": 0}, "on_each_pair's_order": {"agree": 1, "disagree": 0}}, "all methods": {"on_each_member's_sign": {"agree": 2, "disagree": 0}, "on_each_pair's_order": {"agree": 1, "disagree": 0}}, "r²SCAN+rVV10 against rev-vdW-DF2": {"on_each_member's_sign": {"agree": 2, "disagree": 0}, "on_each_pair's_order": {"agree": 1, "disagree": 0}, "mean_difference": -0.025, "mean_absolute_difference_as_percent_of_the_mean_size": 3.5, "mean_absolute_difference_in_changes_between_members_as_percent_of_their_mean_size": 3.5}, "optB88-vdW against rev-vdW-DF2": {"on_each_member's_sign": {"agree": 2, "disagree": 0}, "on_each_pair's_order": {"agree": 1, "disagree": 0}, "mean_difference": -0.035, "mean_absolute_difference_as_percent_of_the_mean_size": 4.9, "mean_absolute_difference_in_changes_between_members_as_percent_of_their_mean_size": 0.7}, "RPBE against rev-vdW-DF2": {"on_each_member's_sign": {"agree": 2, "disagree": 0}, "on_each_pair's_order": {"agree": 1, "disagree": 0}, "mean_difference": -0.08, "mean_absolute_difference_as_percent_of_the_mean_size": 14.0, "mean_absolute_difference_in_changes_between_members_as_percent_of_their_mean_size": 14.0}}}, {"quantity": "the barrier, as the rise from the reactants to the highest of them, the top and the products, in eV", "methods_and_checks": ["Plane-wave PAW DFT. rev-vdW-DF2 made the structures and vibrations, from starts that learned potentials proposed, and r²SCAN+rVV10, optB88-vdW and RPBE are single points on those structures. optB88-vdW is close kin to rev-vdW-DF2, so their agreement shows little, and RPBE has no dispersion, so it binds large fragments too weakly. A star marks what is adsorbed. Each fragment is alone in its cell on a clean face, where a film that grows is crowded and rough. Energies are electronic, with no zero-point energy unless they say so. Against 15 barriers of small molecules on Ru, Rh, Ir and NiAl, derived from measurements (three are those of functionals that match molecular beams, one of them RPBE), the mean absolute error was 0.41 eV (46% of the mean size) in rev-vdW-DF2, 0.50 (55%) in r²SCAN+rVV10, 0.35 (39%) in optB88-vdW and 0.16 (18%) in RPBE. On average rev-vdW-DF2 put the 7 from the gas 0.56 eV (77%) too low, the 5 splittings on the surface 0.29 eV (31%) too low and the 3 recombinations 0.28 eV (22%) too high. In rev-vdW-DF2, 29 differences between them of over 0.2 eV (0.87 on average) were 58% off, and 86% had the right sign. So rev-vdW-DF2 missed our pass mark (0.2 eV and 25%, with differences under 50% off and 85% right in sign). RPBE met it. Trends between faces are barely tested. No measured case had a halogen, a precursor or a large ligand, or was on Mo or a silicide."], "members": [{"member": "IrSi(011)", "rev-vdW-DF2": 1.55, "r²SCAN+rVV10": 1.63, "optB88-vdW": 1.67, "RPBE": 2.0}, {"member": "Pt(111)", "rev-vdW-DF2": 0.99, "r²SCAN+rVV10": 1.03, "optB88-vdW": 1.01, "RPBE": 0.97}], "agreement": {"margin": 0.05, "all methods but RPBE": {"on_each_member's_sign": {"agree": 2, "disagree": 0}, "on_each_pair's_order": {"agree": 1, "disagree": 0}}, "all methods": {"on_each_member's_sign": {"agree": 2, "disagree": 0}, "on_each_pair's_order": {"agree": 1, "disagree": 0}}, "r²SCAN+rVV10 against rev-vdW-DF2": {"on_each_member's_sign": {"agree": 2, "disagree": 0}, "on_each_pair's_order": {"agree": 1, "disagree": 0}, "mean_difference": 0.06, "mean_absolute_difference_as_percent_of_the_mean_size": 4.7, "mean_absolute_difference_in_changes_between_members_as_percent_of_their_mean_size": 7.1}, "optB88-vdW against rev-vdW-DF2": {"on_each_member's_sign": {"agree": 2, "disagree": 0}, "on_each_pair's_order": {"agree": 1, "disagree": 0}, "mean_difference": 0.07, "mean_absolute_difference_as_percent_of_the_mean_size": 5.5, "mean_absolute_difference_in_changes_between_members_as_percent_of_their_mean_size": 17.9}, "RPBE against rev-vdW-DF2": {"on_each_member's_sign": {"agree": 2, "disagree": 0}, "on_each_pair's_order": {"agree": 1, "disagree": 0}, "mean_difference": 0.215, "mean_absolute_difference_as_percent_of_the_mean_size": 18.5, "mean_absolute_difference_in_changes_between_members_as_percent_of_their_mean_size": 83.9}}}]}